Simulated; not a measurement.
{"formula": "Zr5Sb3", "space_group": "P6_3/mcm", "property": "electric field gradients and quadrupole couplings", "method": {"name": "r²SCAN", "program": "dft", "known_error": "In our tests on 74 crystals, none a known magnet or with a U, 83 quadrupole couplings lay typically 10% from the measured ones, but small ones can be far off, and in four salts with nearly degenerate d orbitals Fe's Mössbauer splittings were mostly 1.6 to 3 times too large."}, "notes": ["The gradients are for atoms at rest. Vzz is the tensor's principal value of largest size. A coupling is the size of eQVzz/h, for the isotope's tabulated quadrupole moment Q (Stone, IAEA, INDC(NDS)-0833, 2021). A site's number counts its element's sites in the structure's order.", "Spin–orbit coupling is left out, which can move the gradients at and beside Sb. In our tests it moved some heavy elements' by next to nothing, and Bi's in Bi₂Se₃ by over half.", "The gradients are those of the magnetic state, whose order, uneven filling of the orbitals or slight distortion can give a site a gradient or an asymmetry that the structure's symmetry forbids. Where it makes a site's atoms differ, the largest is given. An NQR line leaves out the hyperfine field of that order, which would split it.", "The remaining notes are on the crystal's structure and ground state.", "A real form can lie above another if it is made at high pressure or temperature. DFT can also misrank two forms, as r²SCAN puts rutile above anatase, and hcp Co above bcc."], "caution": "Some of these results are doubtful; see the notes after them.", "values": {"sites": {"Zr1": {"Vzz_1e21_V_per_m2": -1.65, "asymmetry": 0.0, "isotope": "91Zr", "quadrupole_coupling_size_MHz": 7.01, "highest_NQR_line_MHz": 2.1}, "Zr2": {"Vzz_1e21_V_per_m2": -3.54, "asymmetry": 0.19, "isotope": "91Zr", "quadrupole_coupling_size_MHz": 15.1, "highest_NQR_line_MHz": 4.49}, "Sb": {"Vzz_1e21_V_per_m2": 8.08, "asymmetry": 0.87, "Vzz_axis": "along c", "isotope": "121Sb", "quadrupole_coupling_size_MHz": 106, "highest_NQR_line_MHz": 28.7}}}, "structure": {"cell": {"a": 8.499, "c": 5.773}, "sites": [["Zr", "4d", "1/3", "2/3", 0], ["Zr", "6g", 0.2551, 0, 0.25], ["Sb", "6g", 0.6138, 0, 0.25]], "relaxed_in": "r²SCAN", "starting_structure": "a calculated one from the Materials Project"}, "ground_state": {"method": "r²SCAN", "program": "dft", "energy_above_hull_meV_per_atom": 21, "magnetic_order": "ferromagnetic", "kind_of_order_is_decided_in_this_method": false}, "notes_on_the_results": {"notes": ["By Löwdin's projections, Sb's p orbital along the axis of Vzz holds 1.20 electrons, and the two across it 1.25 each on average. These counts move charge from anions to cations, so they compare only between sites with like neighbours, and to about 0.03 electron. In our tests an imbalance of under 0.2 electron followed the gradient poorly.", "At Zr1 and Zr2, a coarser mesh of k-points may change the gradient by up to a quarter, or by 0.04 × 10²¹ V/m² where it is small.", "Where the asymmetry is near 1, Vzz's sign and axis say little.", "The remaining notes are on the crystal's structure and ground state.", "Another structure of this formula, one from the Materials Project in space group Pnma, lies 9 meV per atom below the crystal.", "The magnetic order is undecided, since the lowest states are too close to rank with confidence. DFT often gives a metal weak moments that the real one lacks, so this one's may not be real."]}, "run_times": {"this_property": ["r²SCAN single point with electric field gradients, 2 runs (16 atoms, spin-polarised): 39 s (324 k-points) and 61 s (704 k-points) on 16 vCPUs (AMD EPYC).", "r²SCAN single point (16 atoms, 324 k-points, spin-polarised): 92 s on 16 vCPUs (AMD EPYC).", "Together these used 51 vCPU-minutes."]}}